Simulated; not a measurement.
{"formula": "Ti5NbSb2", "space_group": "P-4m2", "property": "surface energy and work function", "of": {"face": "(1 0 0)", "terminations": ["half a plane of Ti, with TiNbSb at 1.30 Å beneath it as cut", "half a plane of Ti, with Ti2Sb at 1.32 Å beneath it as cut"]}, "method": {"name": "r²SCAN on a slab", "program": "dft", "known_error": "In our r²SCAN tests on four faces of Fe and Ni, work functions were 0.25 to 1.0 eV too low, and Fe's mean surface energy matched measurement; other magnets' are untested."}, "notes": ["The slab was started in the crystal's magnetic order, and no other was tried at the face.", "The surface stress is rough: in our test on one face of a metal, it went from 0.8 to 1.9 N/m with the mesh and the thickness.", "The moments are sizes, for each element's outermost atoms, however deep those lie. Each is within a sphere whose radius is about 0.4 of its atom's shortest bond, so a change in that bond at the face changes the value by that alone.", "The cut leaves half of one plane on each side, and a face that ends in a whole plane can have very different values.", "The cut breaks 21.9 Ti–Ti (2.60 to 3.29 Å), 18.3 Ti–Sb (2.91 to 2.94 Å), 11.0 Ti–Nb (3.18 Å) and 3.7 Nb–Sb (2.94 Å) bonds per nm², for the two new faces together.", "The slab's two sides differ, so its energy and stress are their means, and any pair of numbers is in the order of the terminations.", "The slab is bare and stoichiometric. A learned potential (PET-OMat) chose its cut and starting positions, from which r²SCAN relaxed it, with its middle held. A reconstruction may have been missed, and no other thickness was tried.", "The values leave out spin–orbit coupling.", "The remaining notes are on the crystal's structure and ground state.", "r²SCAN can give a metal moments that are too large, or that the real one lacks, and can choose the wrong order."], "values": {"mean_surface_energy_J_per_m2": 1.72, "work_function_eV": [3.48, 3.4], "mean_tensile_surface_stress_averaged_over_directions_N_per_m": 1.9, "outer_atoms_move_out_from_slab_middle_A": [{"Ti": -0.1}, {"Ti": -0.14}], "moment_within_spheres_of_topmost_atoms_μB": [{"Ti": 1.24}, {"Ti": 1.24}], "their_moment_within_spheres_in_the_crystal_μB": [{"Ti": 0.65}, {"Ti": 0.65}]}, "structure": {"cell": {"a": 5.242, "c": 5.225}, "sites": [["Ti", "1a", 0, 0, 0], ["Ti", "4k", 0.2476, 0.5, 0.2591], ["Nb", "1d", 0, 0, 0.5], ["Sb", "2g", 0, 0.5, 0.7568]], "relaxed_in": "r²SCAN", "starting_structure": "a calculated one from the Open Quantum Materials Database", "slab": {"atoms": 32, "thickness_A": 10.5, "surface_cell": {"a": 7.4, "b": 7.4, "gamma": 89.8}}}, "ground_state": {"method": "r²SCAN", "program": "dft", "energy_above_hull_meV_per_atom": 0, "magnetic_order": "ferromagnetic"}, "notes_on_the_results": {"notes": ["Another cut of this face gives 1.71 J/m², as the mean of its two sides."]}, "run_times": {"this_property": ["The learned potential PET-OMat, first guess at the structure, which DFT may not use (8 atoms): 10 s on 4 vCPUs (AMD EPYC).", "The learned potential PET-OMat, screening and relaxations of candidate slabs, 3 runs (at most 96 atoms): from 41 s (1 face) to 3.2 min (12 faces) on 16 vCPUs (AMD EPYC), summing to 4.7 min.", "r²SCAN relaxation in a fixed cell, 7 runs (spin-polarised, cell with vacuum): from 95 s (16 atoms, 49 k-points, 5 steps) to 12 min (48 atoms, 21 k-points, 5 steps) on 16 vCPUs, summing to 33 min.", "r²SCAN single point, 13 runs (spin-polarised): from 36 s (8 atoms, 1,573 k-points) to 9.1 min (32 atoms, 64 k-points, cell with vacuum) on 16 vCPUs, summing to 43 min.", "Together these used 22 vCPU-hours.", "These runs were for 7 cuts of its faces together."]}}